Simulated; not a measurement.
{"formula": "KGd(SO4)2", "space_group": "P-1", "property": "relaxed structure and formation energy", "method": {"name": "r²SCAN", "program": "dft", "known_error": "On oxides and halides in our tests, it missed measured formation enthalpies by 0.07 eV per atom and volumes by 1% on average. Its competing phases and elements may have used any of our builds. Put on one zero, their energies agreed within 0.13 meV per atom in nine of ten, but about one magnetic run in fifty ended in another state."}, "notes": ["A learned potential took the relaxation's first steps, and DFT finished it. No distortion of lower symmetry was looked for, except any that an order of spins or orbitals brings, so the crystal may be unstable against one.", "The hull is built from a list of measured and predicted phases of these elements, in the same method. Most of those were relaxed by a learned potential and then loosely by DFT, which in a few left the potential's cell as it was.", "A label such as S1 counts that element's sites, in the structure's order.", "Our list of phases has no other structure of this formula, so none was compared.", "The gap in r²SCAN is typically 20 to 30% too narrow, by our tests.", "r²SCAN can choose the wrong magnetic order, or give one to a crystal that really has none."], "caution": "Some of these results are doubtful; see the notes after them.", "structure": {"cell": {"a": 5.453, "b": 6.844, "c": 8.771, "alpha": 97.27, "beta": 92.52, "gamma": 89.27}, "sites": [["K", "2i", 0.2521, 0.338, 0.2999], ["Gd", "2i", 0.2108, 0.1939, 0.7759], ["S", "2i", 0.2553, 0.822, 0.434], ["S", "2i", 0.2628, 0.7228, 0.9476], ["O", "2i", 0.041, 0.6873, 0.4282], ["O", "2i", 0.1059, 0.677, 0.0711], ["O", "2i", 0.1876, 0.9652, 0.3265], ["O", "2i", 0.1729, 0.9051, 0.8904], ["O", "2i", 0.254, 0.5603, 0.8195], ["O", "2i", 0.3068, 0.9169, 0.5914], ["O", "2i", 0.4742, 0.7048, 0.3818], ["O", "2i", 0.48, 0.2503, 0.9919]], "relaxed_in": "r²SCAN", "before_relaxation": {"source": "a guess, made by putting other elements into another crystal's structure, and relaxing or resizing it with learned potentials", "space_group": "P-1", "cell": {"a": 5.488, "b": 6.955, "c": 8.824, "alpha": 96.73, "beta": 90.81, "gamma": 90.6}, "sites": [["K", "2i", 0.2416, 0.346, 0.301], ["Gd", "2i", 0.2212, 0.1916, 0.7768], ["S", "2i", 0.2441, 0.8307, 0.4249], ["S", "2i", 0.2653, 0.722, 0.9461], ["O", "2i", 0.0281, 0.6983, 0.4217], ["O", "2i", 0.0824, 0.6888, 0.0604], ["O", "2i", 0.1932, 0.9666, 0.3133], ["O", "2i", 0.2076, 0.9036, 0.8833], ["O", "2i", 0.2602, 0.5616, 0.822], ["O", "2i", 0.287, 0.9288, 0.579], ["O", "2i", 0.4594, 0.7111, 0.3786], ["O", "2i", 0.4899, 0.2611, 0.9833]]}}, "values": {"formation_energy_eV_per_atom": -2.251, "energy_above_hull_meV_per_atom": 0, "cohesive_energy_eV_per_atom": 5.04, "band_gap_eV": 4.48, "gap_is_direct": false, "least_direct_gap_eV": 4.5, "density_g_per_cm3": 3.98, "volume_Å3_per_atom": 13.52, "magnetic_order": "ferromagnetic", "kind_of_order_is_decided_in_this_method": false, "net_moment_μB_per_formula_unit": 7.0, "dimensions_of_bonding": 3, "is_polar": false, "nearest_neighbours_Å": {"S–O": 1.47, "Gd–O": 2.33, "K–O": 2.62}, "neighbours": {"K": "11 O at 2.62 to 3.32 Å [2 more O at 3.71 to 3.75 Å]", "Gd": "8 O at 2.33 to 2.52 Å", "S1 and S2": "4 O at 1.47 to 1.49 Å", "O1 and O5": "1 S at 1.48 to 1.49 Å, 1 Gd at 2.42 to 2.50 Å and 2 K at 2.77 to 3.05 Å", "O2, O4, O6 and O8": "1 S at 1.47 to 1.48 Å, 1 Gd at 2.33 to 2.40 Å and 1 K at 3.01 to 3.32 Å", "O3": "1 S at 1.48 Å, 1 Gd at 2.52 Å and 1 K at 2.62 Å", "O7": "1 S at 1.49 Å, 1 Gd at 2.41 Å and 2 K at 2.80 and 3.15 Å"}, "shortest_distances_of_other_pairs_Å": {"K–S": 3.37}, "lowest_mixture_of_other_formulas": [{"formula": "Gd2(SO4)3", "space_group": "C2/c", "share_of_atoms": 0.708, "formation_energy_eV_per_atom": -2.289, "structure_is_by_analogy": true}, {"formula": "K2SO4", "space_group": "Pnma", "share_of_atoms": 0.292, "formation_energy_eV_per_atom": -2.047, "structure_is_from": "the Materials Project"}], "energy_above_that_mixture_meV_per_atom": -32}, "notes_on_the_results": {"notes": ["The lowest orders that were compared lie within 1 meV per magnetic atom of each other, so in this method the crystal would order only below about 10 K, if at all, unless other pairs of spins couple more strongly.", "Through its 8 O, Gd shares an edge with 1 S, and corners with 6 S. Through its 4 O, S1 shares an edge with 1 Gd, and corners with 2 Gd. Through its 4 O, S2 shares corners with 4 Gd. That count leaves out K.", "The formation energy is relative to bcc K, ferromagnetic hcp Gd, orthorhombic S₈ and O₂ molecules.", "The magnetic order is undecided, since the lowest states are too close to rank with confidence.", "The band gap runs from the top of the valence bands at the zone-boundary point k = (0, 0, 0.5) in the majority spin to the bottom of the conduction bands at the zone-boundary point k = (0.5, 0, −0.5) in the other. The least direct gap within one spin lies at the zone-boundary point k = (0, 0, 0.5). Here k is in the reciprocal axes of the conventional cell."]}, "run_times": {"relaxation_and_ground_state": ["The learned potential PET-OMat, first guess at the structure, which DFT may not use (24 atoms): 12 s on 4 vCPUs (AMD EPYC).", "r²SCAN single point, 23 runs (spin-polarised): from 7 s (24 atoms, 36 k-points) to 89 s (24 atoms, 140 k-points) on 16 vCPUs, summing to 9.1 min.", "r²SCAN relaxation (24 atoms, 36 k-points, spin-polarised, 7 steps): 15 s on 16 vCPUs (AMD EPYC).", "r²SCAN single point with band energies, 2 runs (24 atoms, 140 k-points, spin-polarised): 22 s (bands at 59 k-points) and 79 s (bands at 114 k-points) on 16 vCPUs.", "Together these used 3.0 vCPU-hours."]}}